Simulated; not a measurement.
{"formula": "SbOF", "space_group": "Pnma", "property": "point defect", "of": {"defect": "interstitial F"}, "method": {"name": "HSE06 supercell at one k-point, with the atoms held where r²SCAN+rVV10 left them after a search in PBEsol, and corrected for its size", "program": "VASP 6.6.1, with our DFT code for the band gap and the permittivities, and pydefect 0.10.1 for the correction", "known_error": "This sort of defect wasn't checked systematically, but donors' levels deeper than 0.1 eV were 0.3 eV from measured ones on average, and anion vacancies' 0.5 eV."}, "notes": ["Charges from +1 to −1 were calculated, in a supercell of 48 atoms whose images lie 9.8 Å apart. There, at one mean-value k-point, away from Γ, VASP relaxed nine defect structures with PBEsol, and then, with r²SCAN+rVV10, the best at each charge that the defect held. A relaxation stops, often at its first step in the second functional, once it is predicted to gain under 4 meV more in the first or 8 meV in the second, and that gain is counted. One that runs out of steps may have up to 50 meV left. The size correction (after Kumagai and Oba) uses a static permittivity of 7 to 44 by axis.", "Only its likeliest places were calculated, so a lower one may have been missed. Only the nearest neighbours are listed, so longer bonds may be left out.", "The remaining notes are on the crystal's structure and ground state.", "The gap in r²SCAN+rVV10 is typically 20 to 30% too narrow, by our tests."], "caution": "Some of these results are doubtful; see the notes after them.", "values": {"host_band_gap_eV": 4.18, "stable_charges": [1, -1], "transition_levels": [{"charges": "+1/-1", "above_valence_band_eV": 1.4, "below_conduction_band_eV": 2.78}]}, "structure": {"cell": {"a": 8.861, "b": 4.074, "c": 5.36}, "sites": [["Sb", "4c", 0.0718, 0.25, 0.2188], ["O", "4c", 0.4426, 0.25, 0.5891], ["F", "4c", 0.2666, 0.25, 0.0428]], "relaxed_in": "r²SCAN+rVV10", "starting_structure": "a measured one from the Crystallography Open Database"}, "ground_state": {"method": "r²SCAN+rVV10", "program": "our DFT code", "energy_above_hull_meV_per_atom": 0, "magnetic_order": "none"}, "notes_on_the_results": {"notes": ["VASP then ran HSE06 on four of the defect's structures and on the perfect cell, with the atoms held. Those are the states that were stable in r²SCAN or might become so, and the hybrid hasn't tested any other charge. The valence-band top is the perfect cell's highest level, moved by r²SCAN's step from its k-point to the true top, and the gap of 4.2 eV is HSE06's by our DFT code. These values leave out spin–orbit coupling, which narrows the ground state's gap by 0.03 eV.", "As the Fermi level rises through the gap, the defect's charge goes from +1 to −1. (+1/−1) lies 1.40 eV above the valence-band top and 2.78 eV below the conduction-band bottom. It takes more than one electron at once (negative U), and there the charge 0 lies 0.68 eV higher.", "Counting from the valence-band top, the study from r²SCAN+rVV10's energies, in the same gap, has (+1/−1) at 1.23 eV.", "At a charge of −1, it has 1 Sb at 2.03 Å and 1 F at 2.37 Å, and one F atom has moved 1.0 Å away from it. At a charge of +1, it has 1 Sb at 1.88 Å, and one F atom has moved 0.8 Å off its site.", "HSE06 often makes so wide a gap too narrow, by a few tenths of an eV or, in the widest, by over 2 eV, so levels may lie further from one edge or both than is given, and one just inside the true gap may be missed."]}, "run_times": {"this_property": ["Our DFT code, r²SCAN single point, 2 runs (12 atoms): 7 s (48 k-points) and 9 s (180 k-points) on 4 vCPUs (AMD EPYC).", "Our DFT code, r²SCAN single point with band energies, 4 runs (12 atoms): from 9 s (48 k-points, bands at 6 k-points) to 19 s (48 k-points, bands at 84 k-points) on 4 vCPUs (AMD EPYC), summing to 52 s.", "Our DFT code, HSE06 single point with band energies (12 atoms, 32 k-points, bands at 3 k-points): 36 s on 16 vCPUs (AMD EPYC).", "Our DFT code, r²SCAN DFPT Γ-point phonons, permittivity and Born charges with their ground state (12 atoms, 48 k-points, further k-points of its own for the field's response): 24 s on 16 vCPUs (AMD EPYC).", "pydefect, finite-size charge corrections, 22 runs: 2 to 4 s each on 4 vCPUs, summing to 53 s.", "Its runs, timed or not, include those on the perfect crystal, and the semilocal search for the defect's structures."]}}